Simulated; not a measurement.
{"formula": "C24H22O4", "space_group": "P-1", "property": "electric field gradients and quadrupole couplings", "method": {"name": "r²SCAN+rVV10", "program": "dft", "known_error": "In our tests on 74 crystals, 83 quadrupole couplings of various elements lay typically 10% from the measured ones, and within 25% four times in five, though small ones can be far off."}, "notes": ["The gradients are for atoms at rest. Vzz is the tensor's principal value of largest size. A coupling is the size of eQVzz/h, for the isotope's tabulated quadrupole moment Q (Stone, IAEA, INDC(NDS)-0833, 2021). A site's number counts its element's sites in the structure's order.", "Our tests had no ²H. Where water or a CH₃, NH₃ or NH₄ group turns, a measured coupling is an average, and can be far smaller.", "The remaining notes are on the crystal's structure and ground state.", "In a crystal of molecules, the gap in r²SCAN+rVV10 was typically 35 to 45% narrower than by G₀W₀ in our tests."], "caution": "Some of these results are doubtful; see the notes after them.", "values": {"sites": {"C1": {"Vzz_1e21_V_per_m2": 3.52, "asymmetry": 0.02}, "C2": {"Vzz_1e21_V_per_m2": 5.04, "asymmetry": 0.18}, "C3": {"Vzz_1e21_V_per_m2": 1.91, "asymmetry": 0.35}, "C4": {"Vzz_1e21_V_per_m2": 1.96, "asymmetry": 0.32}, "C5": {"Vzz_1e21_V_per_m2": 3.58, "asymmetry": 0.03}, "C6": {"Vzz_1e21_V_per_m2": 0.58, "asymmetry": 0.81}, "C7": {"Vzz_1e21_V_per_m2": -3.73, "asymmetry": 0.1}, "C8": {"Vzz_1e21_V_per_m2": 4.41, "asymmetry": 0.18}, "C9": {"Vzz_1e21_V_per_m2": 2.1, "asymmetry": 0.39}, "C10": {"Vzz_1e21_V_per_m2": 3.18, "asymmetry": 0.06}, "C11": {"Vzz_1e21_V_per_m2": 2.61, "asymmetry": 0.49}, "C12": {"Vzz_1e21_V_per_m2": 3.09, "asymmetry": 0.11}, "H1": {"Vzz_1e21_V_per_m2": 2.84, "asymmetry": 0.06, "isotope": "2H", "quadrupole_coupling_size_MHz": 0.196, "highest_NQR_line_MHz": 0.15}, "H2": {"Vzz_1e21_V_per_m2": 2.81, "asymmetry": 0.08, "isotope": "2H", "quadrupole_coupling_size_MHz": 0.194, "highest_NQR_line_MHz": 0.149}, "H3": {"Vzz_1e21_V_per_m2": 2.65, "asymmetry": 0.07, "isotope": "2H", "quadrupole_coupling_size_MHz": 0.183, "highest_NQR_line_MHz": 0.14}, "H4": {"Vzz_1e21_V_per_m2": 2.84, "asymmetry": 0.04, "isotope": "2H", "quadrupole_coupling_size_MHz": 0.196, "highest_NQR_line_MHz": 0.149}, "H5": {"Vzz_1e21_V_per_m2": 2.94, "asymmetry": 0.03, "isotope": "2H", "quadrupole_coupling_size_MHz": 0.203, "highest_NQR_line_MHz": 0.154}, "H6": {"Vzz_1e21_V_per_m2": 2.7, "asymmetry": 0.05, "isotope": "2H", "quadrupole_coupling_size_MHz": 0.186, "highest_NQR_line_MHz": 0.142}, "H7": {"Vzz_1e21_V_per_m2": 2.89, "asymmetry": 0.03, "isotope": "2H", "quadrupole_coupling_size_MHz": 0.2, "highest_NQR_line_MHz": 0.151}, "H8": {"Vzz_1e21_V_per_m2": 2.8, "asymmetry": 0.02, "isotope": "2H", "quadrupole_coupling_size_MHz": 0.193, "highest_NQR_line_MHz": 0.146}, "H9": {"Vzz_1e21_V_per_m2": 2.62, "asymmetry": 0.08, "isotope": "2H", "quadrupole_coupling_size_MHz": 0.181, "highest_NQR_line_MHz": 0.139}, "H10": {"Vzz_1e21_V_per_m2": 2.83, "asymmetry": 0.06, "isotope": "2H", "quadrupole_coupling_size_MHz": 0.196, "highest_NQR_line_MHz": 0.15}, "H11": {"Vzz_1e21_V_per_m2": 2.89, "asymmetry": 0.06, "isotope": "2H", "quadrupole_coupling_size_MHz": 0.2, "highest_NQR_line_MHz": 0.153}, "O1": {"Vzz_1e21_V_per_m2": -17.5, "asymmetry": 0.17, "Vzz_axis": "at 89° to its shortest bond (to C)", "isotope": "17O", "quadrupole_coupling_size_MHz": 10.8, "highest_NQR_line_MHz": 3.23}, "O2": {"Vzz_1e21_V_per_m2": 16.9, "asymmetry": 0.62, "Vzz_axis": "at 31° to its shortest bond (to C)", "isotope": "17O", "quadrupole_coupling_size_MHz": 10.4, "highest_NQR_line_MHz": 2.94}}}, "structure": {"cell": {"a": 8.063, "b": 8.08, "c": 8.278, "alpha": 116.36, "beta": 106.44, "gamma": 99.76}, "sites": [["C", "2i", 0.0107, 0.0218, 0.2342], ["C", "2i", 0.0571, 0.3258, 0.8359], ["C", "2i", 0.0569, 0.885, 0.2814], ["C", "2i", 0.1126, 0.2214, 0.3555], ["C", "2i", 0.2128, 0.9535, 0.4532], ["C", "2i", 0.2305, 0.3964, 1.0128], ["C", "2i", 0.2642, 0.2869, 0.5298], ["C", "2i", 0.3173, 0.6248, 0.6311], ["C", "2i", 0.3159, 0.1504, 0.5753], ["C", "2i", 0.3564, 0.8557, 0.9746], ["C", "2i", 0.4133, 0.8188, 0.8215], ["C", "2i", 0.4426, 0.0356, 0.1515], ["H", "2i", 0.1086, 0.0259, 0.8978], ["H", "2i", 0.0726, 0.3233, 0.3145], ["H", "2i", 0.1681, 0.588, 0.5822], ["H", "2i", 0.2097, 0.3406, 0.1063], ["H", "2i", 0.2491, 0.8481, 0.4902], ["H", "2i", 0.2427, 0.7429, 0.9528], ["H", "2i", 0.2825, 0.5561, 0.0991], ["H", "2i", 0.3347, 0.3449, 0.9649], ["H", "2i", 0.3552, 0.6256, 0.5143], ["H", "2i", 0.3973, 0.0629, 0.2697], ["H", "2i", 0.4352, 0.2031, 0.7092], ["O", "2i", 0.014, 0.4396, 0.7853], ["O", "2i", 0.3688, 0.4768, 0.6641]], "relaxed_in": "r²SCAN+rVV10", "starting_structure": "a measured one from the Crystallography Open Database"}, "ground_state": {"method": "r²SCAN+rVV10", "program": "dft", "energy_above_hull_meV_per_atom": 185, "magnetic_order": "none"}, "notes_on_the_results": {"notes": ["By Löwdin's projections, O1's p orbital along the axis of Vzz holds 1.86 electrons, and the two across it 1.45 each on average; O2's p orbital along the axis of Vzz holds 1.25 electrons, and the two across it 1.72 each on average. These counts move charge from anions to cations, so they compare only between sites with like neighbours, and to about 0.03 electron. In our tests such counts followed large changes of a gradient, but not always those of about 10%.", "Where the asymmetry is near 1, Vzz's sign and axis say little."]}, "run_times": {"this_property": ["r²SCAN+rVV10 single point with electric field gradients (50 atoms, 120 k-points): 20 s on 16 vCPUs (AMD EPYC).", "r²SCAN+rVV10 single point (50 atoms, 120 k-points): 33 s on 16 vCPUs (AMD EPYC).", "Together these used 14 vCPU-minutes."]}}